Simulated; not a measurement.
{"reaction": "ReCp(CO)2(CNMe) → ReCp(CO)(CNMe) + CO", "what": "Loss of CO from dicarbonyl(cyclopentadienyl)(methyl isocyanide)rhenium as a neutral molecule, in the gas", "ligands": {"Cp": "cyclopentadienyl", "CO": "carbonyl", "CNMe": "methyl isocyanide"}, "about": "Each species is calculated as one uncharged molecule in vacuum, in its lowest form found, whatever its form in a real solid, liquid or vapour. Molecules are chosen to fill series, and some have never been made.", "series": ["Loss of CO from ReCp(CO)2Z (Z neutral) as a neutral molecule, in the gas"], "method": {"program": "The DFT code, in Gaussian basis sets, with all electrons and scalar relativity (X2C).", "structures": "Shapes, conformers and spins were searched with the learned potential OrbMol-v2. The lowest few of each spin were then relaxed in PBE0-D3(BJ), which also gave the harmonic vibrations. That used x2c-TZVPPall on C and H, and the energies' basis on other atoms.", "energies": "Single points on those structures, each with a search for lower electronic states, in x2c-TZVPPall (quadruple zeta from K on) with added diffuse functions, and with no counterpoise correction. Open shells are unrestricted, and so is a singlet where that lowers it. Each species has the spin that is lowest in ωB97M-V, which is the main method. ωB97M(2) is a double hybrid. Its second-order term can fail badly for a partly filled d shell, above all in the first row.", "CCSD(T)": "On restricted Hartree–Fock orbitals, in x2c-TZVPPall, plus MP2's change on going to x2c-QZVPPall with added diffuse functions. Hf to Hg instead have cc-pwCVTZ-PP and cc-pwCVQZ-PP, with core potentials. The valence is correlated, with any shells just under it, and the rest is frozen. It isn't extrapolated to a complete basis.", "thermal_terms": "An ideal gas at 1 bar, of rigid rotors with PBE0-D3(BJ)'s unscaled harmonic vibrations. The entropy of modes under about 100 cm⁻¹ is damped by Grimme's formula. Only one conformer counts, so entropies and free energies of floppy molecules are rough. All the methods share these terms, and the spin–orbit shift.", "charges_and_bond_orders": "Intrinsic charges and spin populations come from the DFT code's own form of intrinsic atomic orbitals, and bond orders are Wiberg–Mayer indices in similar orbitals.", "spin_orbit_coupling": "Its shift is that of self-consistent two-component PBE0, in a triple-zeta basis with spin–orbit core potentials on heavy atoms. A light degenerate radical has its first-order lowering instead, and a free F, Cl or Br atom has its hydride's shift plus that lowering (an atom's from the DFT code's built-in PBE atom)."}, "check_against_measurements": "This reaction counts as unchecked, as the check had too few cases like it. On 25 measured binding enthalpies of neutral ligands (mostly CO on transition metals, and amines and ethers on group 13), ωB97M-V is off by a mean of 13 kJ/mol (12%), and misses the marks that were set beforehand.", "check_of_the_search": "Of 139 random reactions that were searched again, with 2.5 times the effort and other random starts, 0 of 263 species and 2 of 32 saddles came out over 4 kJ/mol lower. The largest fall in a barrier was 41 kJ/mol (13%). The reaction enthalpies moved by a mean of 0.1 kJ/mol (0.04%). That leaves out 1 whose repeat hadn't ended.", "doubts": ["Some of these results are doubtful; see the notes after them."], "products_less_reactants": {"enthalpy_at_298_K_kJ_per_mol": {"ωB97M-V": 283.5, "PBE0-D3(BJ)": 310.5, "r²SCAN-D4": 315.2, "ωB97M(2)": 296.1, "CCSD(T)": 282.5}, "agreement": "The 5 values agree on its sign. They span 33 kJ/mol, or 12% of ωB97M-V's.", "its_parts_kJ_per_mol": {"ωB97M-V electronic energy": 297.4, "spin–orbit shift": -5.1, "PBE0-D3(BJ) zero-point energy": -11.8, "heating to 298 K": 3.0}, "PBE0-D3(BJ)_entropy_at_298_K_J_per_mol_K": 153, "ωB97M-V_Gibbs_energy_at_1_bar_kJ_per_mol": {"298 K": 238, "500 K": 206, "700 K": 174}, "D3(BJ)_dispersion's_part_of_PBE0's_value_kJ_per_mol": 9.8}, "the_broken_bond_in_PBE0-D3(BJ)": {"ligand": "CO", "distances_Å": {"Re–C": 1.898}, "bond_order": 1.2, "relaxed_force_constant_N_per_m": 406, "ligand's_intrinsic_charge_e": -0.14, "ligand's_Bader_charge_e": -0.36, "electronic_energy_to_part_the_unrelaxed_fragments_kJ_per_mol": 348, "their_relaxation_afterwards_kJ_per_mol": {"the rest": -18, "the ligand": -5}}, "ceilings_on_the_rate": {"method": "A rough ceiling, as no path was searched: the equilibrium constant, times the rate at which the two products would rejoin if every collision of hard spheres 5 Å across did so, and at most kT/h. A barrier to rejoining, a change of spin or the need to line up makes the real rate lower, perhaps by powers of ten. It's the forward rate alone, in the high-pressure limit, so a small molecule at a reactor's pressure can be far slower, and a surface far faster. The rates aren't checked against measurements, and an error of 10 kJ/mol changes one 8-fold at 300 °C. The methods share their entropies, whose error can be tenfold too, and isn't in the spread.", "200 °C": {"log10_of_the_rate_per_s": {"ωB97M-V": -13.3, "PBE0-D3(BJ)": -16.3, "r²SCAN-D4": -16.8, "ωB97M(2)": -14.7, "CCSD(T)": -13.2}, "spread_across_methods_in_powers_of_ten": 3.6, "in_ωB97M-V": {"set_by": "the products' parting", "ΔH_kJ_per_mol": 283, "log10_of_the_prefactor_of_exp(−ΔH/RT)_per_s": 17.9}}, "300 °C": {"log10_of_the_rate_per_s": {"ωB97M-V": -7.9, "PBE0-D3(BJ)": -10.3, "r²SCAN-D4": -10.8, "ωB97M(2)": -9.0, "CCSD(T)": -7.8}, "spread_across_methods_in_powers_of_ten": 3.0, "in_ωB97M-V": {"set_by": "the products' parting", "ΔH_kJ_per_mol": 282, "log10_of_the_prefactor_of_exp(−ΔH/RT)_per_s": 17.8}}, "400 °C": {"log10_of_the_rate_per_s": {"ωB97M-V": -4.1, "PBE0-D3(BJ)": -6.2, "r²SCAN-D4": -6.5, "ωB97M(2)": -5.0, "CCSD(T)": -4.0}, "spread_across_methods_in_powers_of_ten": 2.5, "in_ωB97M-V": {"set_by": "the products' parting", "ΔH_kJ_per_mol": 281, "log10_of_the_prefactor_of_exp(−ΔH/RT)_per_s": 17.8}}}, "species": [{"species": "ReCp(CO)2(CNMe)", "name": "dicarbonyl(cyclopentadienyl)(methyl isocyanide)rhenium", "formula": "C9H8NO2Re", "spin": "singlet", "spins_tried": ["singlet", "triplet", "quintet"], "starts_relaxed": {"by the learned potential": 46, "by DFT, until clearly higher": 6}, "in_PBE0-D3(BJ)": {"bonds_to_the_centre": [{"ligand": "Cp", "count": 1, "binds": "by 5 of its 5 possible donor atoms", "distances_Å": {"Re–C": [2.287, 2.295, 2.304, 2.309, 2.31]}, "sum_of_those_bonds'_orders": 1.21, "ligand's_intrinsic_charge_e": -0.32}, {"ligand": "CO", "count": 2, "distances_Å": {"Re–C": 1.898}, "bond_order": 1.2, "relaxed_force_constant_N_per_m": 406, "ligand's_intrinsic_charge_e": -0.14}, {"ligand": "CNMe", "count": 1, "distances_Å": {"Re–C": 1.951}, "bond_order": 0.98, "relaxed_force_constant_N_per_m": 333, "ligand's_intrinsic_charge_e": 0.04}], "angles_degrees": {"C–Re–C": [89], "C–Re–Cp": [125, 126]}, "centre's_charge_e": {"intrinsic": 0.57, "Bader": 1.21}, "dipole_moment_D": 4.82, "highest_filled_level_eV": -5.91, "orbital_gap_eV": 5.54, "zero_point_energy_kJ_per_mol": 393.6, "entropy_at_298_K_J_per_mol_K": 505, "strongest_harmonic_infrared_bands_[cm⁻¹,km/mol]": [[1450, 81], [2014, 1224], [2061, 1125], [2246, 1357], [3044, 68]], "atoms_Å": "Re 0.000 0.000 0.000; C 0.978 1.361 1.581; C -0.093 2.085 0.988; C -1.296 1.379 1.284; C -0.969 0.245 2.066; C 0.447 0.235 2.254; H 2.022 1.628 1.531; H -0.012 3.007 0.436; H -2.288 1.670 0.979; H -1.667 -0.473 2.465; H 1.009 -0.493 2.816; C -1.090 0.116 -1.549; O -1.782 0.224 -2.465; C -0.077 -1.893 -0.119; O -0.136 -3.044 -0.137; C 1.574 -0.009 -1.153; N 2.542 0.016 -1.812; C 3.613 0.018 -2.718; H 4.340 -0.752 -2.452; H 3.250 -0.179 -3.729; H 4.114 0.987 -2.712"}}, {"species": "ReCp(CO)(CNMe)", "name": "carbonyl(cyclopentadienyl)(methyl isocyanide)rhenium", "formula": "C8H8NORe", "spin": "singlet", "spins_tried": ["singlet", "triplet", "quintet"], "electronic_energies_of_other_low_spins_over_this_one_kJ_per_mol": {"triplet": {"ωB97M-V": 14.5, "PBE0-D3(BJ)": 16.6, "r²SCAN-D4": 13.9, "ωB97M(2)": 32.2}}, "starts_relaxed": {"by the learned potential": 74, "by DFT, until clearly higher": 7}, "in_PBE0-D3(BJ)": {"bonds_to_the_centre": [{"ligand": "Cp", "count": 1, "binds": "by 5 of its 5 possible donor atoms", "distances_Å": {"Re–C": [2.166, 2.171, 2.278, 2.284, 2.294]}, "sum_of_those_bonds'_orders": 1.79, "ligand's_intrinsic_charge_e": -0.28}, {"ligand": "CO", "count": 1, "distances_Å": {"Re–C": 1.89}, "bond_order": 1.3, "relaxed_force_constant_N_per_m": 392, "ligand's_intrinsic_charge_e": -0.2}, {"ligand": "CNMe", "count": 1, "distances_Å": {"Re–C": 1.934}, "bond_order": 1.1, "relaxed_force_constant_N_per_m": 292, "ligand's_intrinsic_charge_e": -0.05}], "angles_degrees": {"C–Re–C": [92], "C–Re–Cp": [124, 125]}, "centre's_charge_e": {"intrinsic": 0.54, "Bader": 1.05}, "dipole_moment_D": 3.37, "highest_filled_level_eV": -5.36, "orbital_gap_eV": 3.13, "zero_point_energy_kJ_per_mol": 368.4, "entropy_at_298_K_J_per_mol_K": 460, "strongest_harmonic_infrared_bands_[cm⁻¹,km/mol]": [[1063, 39], [1446, 113], [1997, 1367], [2153, 1600], [3036, 90]], "atoms_Å": "Re 0.000 0.000 0.000; C -0.804 0.441 2.102; C -1.866 -0.069 1.314; C -2.009 0.803 0.188; C -1.055 1.864 0.319; C -0.327 1.649 1.537; H -0.418 -0.021 2.999; H -2.452 -0.949 1.524; H -2.742 0.713 -0.597; H -0.966 2.715 -0.337; H 0.447 2.281 1.941; C -0.518 -1.135 -1.420; O -0.949 -1.771 -2.288; C 1.398 0.801 -1.070; N 2.235 1.370 -1.682; C 2.856 1.963 -2.797; H 3.325 2.908 -2.516; H 3.631 1.304 -3.193; H 2.125 2.155 -3.588"}}, {"species": "CO", "name": "carbon monoxide", "formula": "CO", "smiles": "[C-]#[O+]", "spin": "singlet"}], "notes_on_the_results": {"doubts": ["In ωB97M-V the triplet of ReCp(CO)(CNMe) is only 14 kJ/mol higher, which is too little to be sure of its spin."]}, "run_times": ["search over shapes, conformers and spins, with the learned potential OrbMol-v2, 3 runs (2 to 21 atoms): 11 to 291 s each on 4 vCPUs (AMD EPYC, Intel Xeon).", "PBE0-D3(BJ) relaxations and vibrations, in the DFT code (21 atoms): 1,322 s on 16 vCPUs (AMD EPYC).", "single points in four functionals, with PBE0's charges and bond orders, in the DFT code (21 atoms): 208 s on 16 vCPUs (AMD EPYC).", "PBE0-D3(BJ) relaxations and vibrations, in the DFT code (19 atoms): 3,137 s on 8 vCPUs (AMD EPYC).", "single points in four functionals, with PBE0's charges and bond orders, in the DFT code, 2 runs (19 atoms): 595 to 1,356 s each on 8 vCPUs (AMD EPYC, Intel Xeon).", "PBE0-D3(BJ) relaxations and vibrations, in the DFT code (2 atoms): 6 s on 4 vCPUs (AMD EPYC).", "single points in four functionals, with PBE0's charges and bond orders, in the DFT code (2 atoms): 9 s on 4 vCPUs (AMD EPYC).", "PBE0 single points without and with spin–orbit coupling, in the DFT code, 2 runs (19 to 21 atoms): 36 to 47 s each on 8 vCPUs (AMD EPYC).", "CCSD(T) in a triple-zeta basis, and MP2 in a quadruple-zeta one, in the DFT code, 2 runs (19 to 21 atoms): 44 s each on one H200.", "PBE0 single points without and with spin–orbit coupling, in the DFT code (2 atoms): 3 s on 4 vCPUs (AMD EPYC).", "CCSD(T) in a triple-zeta basis, and MP2 in a quadruple-zeta one, in the DFT code (2 atoms): 3 s on 4 vCPUs (AMD EPYC).", "PBE0-D3(BJ) single points of the two unrelaxed fragments, in the DFT code (19 atoms): 153 s on 8 vCPUs (AMD EPYC)."]}